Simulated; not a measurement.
{"formula": "BaAg2AlTe4", "space_group": "I-42m", "property": "relaxed structure and formation energy", "method": {"name": "r²SCAN+rVV10", "program": "dft"}, "notes": ["A learned potential took the relaxation's first steps, and DFT finished it. No distortion of lower symmetry was looked for, except any that an order of spins or orbitals brings, so the crystal may be unstable against one.", "The values with spin–orbit coupling rest on a further run, with no atom moved. All the others leave it out.", "The hull is built from a list of measured and predicted phases of these elements, in the same method. Most of those were relaxed by a learned potential and then loosely by DFT, which in a few left the potential's cell as it was.", "In our tests the cohesive energies of 22 transition metals missed by 0.4 eV per atom on average, and a compound carries its elements' errors in proportion.", "The states at the Fermi level are averaged over about 0.1 eV.", "The formation energy is relative to fcc Ag, bcc Ba, fcc Al and trigonal Te.", "Our list of phases has no other structure of this formula, so none was compared."], "structure": {"cell": {"a": 7.619, "c": 8.601}, "sites": [["Ag", "4d", 0, 0.5, 0.25], ["Ba", "2a", 0, 0, 0], ["Al", "2b", 0, 0, 0.5], ["Te", "8i", 0.2015, 0.2015, 0.3317]], "relaxed_in": "r²SCAN+rVV10", "before_relaxation": {"source": "a calculated one from the Alexandria database", "space_group": "I-42m", "cell": {"a": 7.685, "c": 8.847}, "sites": [["Ag", "4d", 0, 0.5, 0.25], ["Ba", "2a", 0, 0, 0], ["Al", "2b", 0, 0, 0.5], ["Te", "8i", 0.2, 0.2, 0.331]]}}, "values": {"formation_energy_eV_per_atom": -0.716, "energy_above_hull_meV_per_atom": 52, "cohesive_energy_eV_per_atom": 3.51, "band_gap_eV": 0.0, "states_at_fermi_level_per_eV_per_atom": 0.4, "unenhanced_sommerfeld_coefficient_mJ_per_K2_per_mol_of_atoms": 0.95, "density_g_per_cm3": 5.92, "volume_Å3_per_atom": 31.2, "magnetic_order": "none", "formation_energy_with_spin_orbit_eV_per_atom": -0.711, "band_gap_with_spin_orbit_eV": 0.0, "states_at_fermi_level_with_spin_orbit_per_eV_per_atom": 0.41, "dimensions_of_bonding": 3, "is_polar": false, "nearest_neighbours_Å": {"Al–Te": 2.61, "Ag–Te": 2.83, "Ba–Te": 3.53}, "neighbours": {"Ag": "4 Te at 2.83 Å [AgTe₄, with angles of 94 and 151°]", "Ba": "8 Te (4 at 3.53 and 4 at 3.59 Å) [BaTe₈ triangular dodecahedron]", "Al": "4 Te at 2.61 Å [AlTe₄ tetrahedron]", "Te": "1 Al at 2.61 Å, 2 Ag at 2.83 Å and 2 Ba at 3.53 and 3.59 Å"}, "lowest_mixture_of_other_formulas": [{"formula": "BaAl2Te4", "space_group": "P4/nbm", "share_of_atoms": 0.438, "formation_energy_eV_per_atom": -1.061, "structure_is_from": "the Materials Project"}, {"formula": "Ag2Te", "space_group": "P2_1/c", "share_of_atoms": 0.312, "formation_energy_eV_per_atom": -0.081, "structure_is_from": "the Materials Project"}, {"formula": "Ba3Ag2Te6", "space_group": "Imm2", "share_of_atoms": 0.229, "formation_energy_eV_per_atom": -1.217, "structure_is_from": "our own calculations"}, {"formula": "Te", "share_of_atoms": 0.021}], "energy_above_that_mixture_meV_per_atom": 52}, "notes_on_the_results": {"notes": ["Through its 4 Te, Ag shares edges with 4 Ba, and corners with 4 Ag (Ag–Te–Ag 144°) and 4 Al. Through its 8 Te, Ba shares edges with 8 Ag and 2 Al, and corners with 8 Ba and 4 Al. Through its 4 Te, Al shares edges with 2 Ba, and corners with 8 Ag and 4 Ba.", "No lower state came from starting with parallel or opposed spins."], "on_the_method": {"known_error": "On compounds with a large volume per atom in our tests, it missed measured formation enthalpies by 0.06 eV per atom and volumes by 1.7% on average. Its competing phases and elements may have used any of our builds. Put on one zero, their energies agreed within 0.13 meV per atom in nine of ten, but about one magnetic run in fifty ended in another state."}}, "run_times": {"relaxation_and_ground_state": ["The learned potential PET-MAD, first guess at the structure, which DFT may not use (8 atoms): 15 s on 4 vCPUs (AMD EPYC).", "r²SCAN+rVV10 single point, 8 runs (8 atoms): from 10 s (5×5×5 k-mesh, light settings) to 20 s (45 k-points, spin-polarised) on 4 vCPUs (AMD EPYC), summing to 2.1 min.", "r²SCAN+rVV10 single point, 3 runs (16 atoms, 64 k-points, spin-polarised, light settings): 9 to 15 s each on 16 vCPUs (AMD EPYC), summing to 33 s.", "r²SCAN+rVV10 relaxation (8 atoms, 192 k-points, 5 steps): 12 s on 16 vCPUs (AMD EPYC).", "r²SCAN+rVV10 single point with band energies (8 atoms, 192 k-points, bands at 94 k-points): 17 s on 16 vCPUs (AMD EPYC).", "r²SCAN+rVV10 single point with density of states (8 atoms, 5×5×5 k-mesh, 10×10×10 k-mesh for the density of states): 11 s on 16 vCPUs (AMD EPYC).", "r²SCAN+rVV10+SOC single point with density of states (8 atoms, 5×5×5 k-mesh, 10×10×10 k-mesh for the density of states): 34 s on 16 vCPUs (AMD EPYC).", "Together these used 38 vCPU-minutes."]}}